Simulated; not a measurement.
{"formula": "Ba2Rh3", "space_group": "P-3m1", "property": "magnetocrystalline anisotropy and orbital moments", "method": {"name": "r²SCAN with spin–orbit coupling, in the projected form, by second variation, summed by tetrahedra", "program": "dft", "known_error": "On 20 ferromagnetic metals in our tests, given their measured structures and orders, it had the measured easy direction for 16 and the anisotropy constant within a factor of two for 10, but another order can reverse its sign. r²SCAN has no unique form for spins that can tilt. On 60 random magnets with small cells, in the DFT code but with smearing, older PAW data and coarser k-meshes, the spin–orbit part in its multicollinear form, which we trust less, differed from the projected form's by a median of 21%, and had the other sign for 6. In the projected form, second variation came within 10% of self-consistent runs for 56 of the 58 of those that had both."}, "notes": ["The anisotropy is for 0 K, and includes the dipolar energy. We haven't tested the orbital moments against measurements.", "An element's sites are numbered as they come in the structure.", "The remaining notes are on the crystal's structure and ground state.", "r²SCAN+rVV10 can give a metal moments that are too large, or that the real one lacks, and can choose the wrong order."], "values": {"anisotropy_constant_MJ_per_m3": 0.32, "anisotropy_energy_meV_per_magnetic_atom": 0.1, "easy_axis": "c", "direction_is_clear_of_the_k_point_error": true, "spin_magnetisation_T": 0.12, "orbital_moments_μB": {"spins along c": {"Rh1": 0.011, "Rh2": 0.05}, "spins along a": {"Rh1": 0.058, "Rh2": 0.052}}}, "structure": {"cell": {"a": 4.452, "c": 9.088}, "sites": [["Ba", "2d", "1/3", "2/3", 0.2692], ["Rh", "1a", 0, 0, 0], ["Rh", "2d", "1/3", "2/3", 0.9552]], "relaxed_in": "r²SCAN+rVV10", "starting_structure": "a calculated one from the Alexandria database"}, "ground_state": {"method": "r²SCAN+rVV10", "program": "dft", "energy_above_hull_meV_per_atom": 67, "magnetic_order": "ferromagnetic"}, "notes_on_the_results": {"notes": ["Spin–orbit coupling is added to the collinear state by second variation. In r²SCAN the spin moments within atomic spheres are Rh1 0.32, Rh2 0.32 μB.", "The easy axis is c. Spins at right angles to it, along a, cost 0.104 meV per magnetic atom more, so K = 0.321 MJ/m³, to within about 0.136 from the k-points and how they are summed.", "In meV per magnetic atom, the energy along a less that along c is made of +0.194 from spin–orbit coupling in second variation with smearing, −0.088 from removing the smearing and −0.001 from the dipolar fields between the atoms (without a sample's shape). Half the change in each element's spin–orbit energy is Ba +0.050, Rh +0.169. That splits what two elements cause together equally between them, and would add up to the first part if second order were exact.", "Orbital moments are means over a site's atoms, projected on orthogonalised (Löwdin) atomic orbitals, in second variation, and positive where parallel to the atom's spin.", "The anisotropy field 2|K|/M would be 6.9 T and the hardness 5.44, but no field, magnetic hardness or energy product is given as a value where μ₀M is under 0.2 T.", "The dipolar part is summed over the spin density of the run without spin–orbit coupling. It leaves out each atom's field on itself, taking an atom to be all the points that lie nearest to it.", "In its projected form, r²SCAN sees the spin density only along the direction that is being tested, so a tilt of the spins away from that direction has no exchange field.", "The finest k-mesh has 8,100 points. The directions' energies are summed on it by tetrahedra, which have no smearing but converge more slowly with the k-mesh. The density, the spin and orbital moments and the elements' shares have a Gaussian smearing of 0.1 eV. The PAW data and the cutoff, of 495 eV, are the defaults of the DFT code.", "The remaining notes are on the crystal's structure and ground state.", "The crystal lies 67 meV per atom above another structure of this formula, one from OQMD in space group Cmce."]}, "run_times": {"this_property": ["r²SCAN single point (5 atoms, 300 k-points, spin-polarised): 21 s on 4 vCPUs (Intel Xeon).", "NumPy and SciPy, dipolar sum over the spin density: 3 s on 4 vCPUs (Intel Xeon).", "r²SCAN single point with force-theorem magnetic anisotropy, continued from the converged state, 2 runs (5 atoms, 300 k-points, spin-polarised): 2.2 min (2,400-point k-mesh for the non-self-consistent bands) and 4.1 min (8,100-point k-mesh for the non-self-consistent bands) on 4 vCPUs (Intel Xeon).", "Together these used 27 vCPU-minutes."]}}